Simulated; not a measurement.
{"subject": "Diffusion of one P adatom on Pd(100)", "series": ["Adatoms on Pd(100), in which the adatom changes", "P adatoms on metals' fcc (100) faces, in which the substrate's metal changes"], "substrate": "The cell has Pd₈₀ and one adatom, in 10.96 × 10.96 Å at 90°, and is 23.2 Å high. It was cut from the fcc crystal (a = 3.875 Å in PBEsol), with close-packed rows along x, and its lowest 32 atoms are held. The clean slab was relaxed in each semilocal method, also from one random shake, which found nothing lower by over 0.02 eV. No other reconstruction was tried, whatever the real face does.", "method": {"PBEsol": "Plane-wave PAW in the DFT code, with a cutoff of 420 eV (the middle of a smooth one), 3 × 3 k-points centred on Γ, Gaussian smearing of 0.15 eV extrapolated to zero, and a dipole correction. Sites and saddles were run without spin, unless a test of each found a lower magnetic state. Each site and saddle is converged to 0.03 eV/Å on DFT's own forces, and each saddle's DFT curvature along its path is negative or nearly zero, unless a doubt says otherwise. Forces had an SCF tolerance of 1e-6 eV an atom, which is looser than the default. Each energy had the default, and the program's search for lower electronic states. In a magnetic slab that search keeps the order of the slab's moments.", "r²SCAN+rVV10": "Converged in the same way at its own lattice constant (+0.4%), with a cutoff of 450 eV. PBEsol's points didn't give its barriers, so it had a search of its own, from those paths.", "RPBE": "Converged in the same way at its own lattice constant (+2.7%), with a cutoff of 420 eV. PBEsol's points didn't give its barriers, so it had a search of its own, from those paths.", "search": "The learned potential PET-MAD-S v1.6.0, corrected to this case's 14 PBEsol points, proposed the structures. From 5 unlike places it found 1 site and traced 2 paths between sites. Exchange with the surface's atoms isn't covered. Every energy here is DFT's, but which sites a saddle joins, and the stability of each point in other directions, rest on that corrected potential.", "left_out": "The energies have no zero-point or thermal part, and no spin–orbit coupling. The cell is neutral, and the surface has no defects but those named."}, "known_errors": ["Against 87 measured barriers on flat faces, mostly of metals, r²SCAN+rVV10's median error is 26% (0.08 eV), more often too high than too low, which misses our mark of 20%. Between cases that share an adatom or a substrate and differ by over 0.1 eV, it has the right order in 169 of 186 pairs, with a mean error of 47% of the mean difference. The measurements have errors too, and those of different laboratories sometimes differ severalfold. On the 67 that all three have, the median errors are 25% in r²SCAN+rVV10, 26% in PBEsol and 19% in RPBE.", "Against 26 measured adsorption energies of metal atoms, nearly all on metals, r²SCAN+rVV10's median error is 26% (0.53 eV; always guessing the measured median gives 15%), and it binds too strongly in 21. That misses our mark of 10%.", "A harder search from other starts, begun on another potential, was made for 24 random cases of this sort. It changed none of 31 barriers by over 0.03 eV, and 2 more had a value in only one of the searches. Rearranged structures are only met by chance, and it met one over 0.1 eV below the usual search's lowest in 1 of those cases. In one its lowest site was 1.6 eV (20%) higher.", "In 15 random cases on flat metals, two more layers with a finer k-mesh and more vacuum changed barriers by a mean of 0.01 eV (2% of their mean size) and at most 0.03 eV, and adsorption energies by a mean of 0.04 eV (1% or less of their mean size) and at most 0.14 eV. In 1 case the larger cell gave no barrier. In one more the two cells' lowest sites were unlike structures, 2.8 eV apart.", "In 11 random cases on flat metals, a wider cell changed barriers by a mean of 0.01 eV (3% of their mean size) and at most 0.07 eV, and adsorption energies by a mean of 0.04 eV (1% of their mean size) and at most 0.11 eV. In one more the two cells' lowest sites were unlike structures, 1.1 eV apart."], "meanings": "An adsorption energy is from the clean slab and the free atom, and is negative where the atom binds. A barrier for hopping is the highest saddle on the lowest route that was found from the adatom's lowest site to a copy of it, less that site's energy. A structure counts as rearranged, and not as a site, if an atom of the slab has left its place, or if the adatom lies over 2 Å below where it would touch the slab from above (by covalent radii).", "doubts": ["Some of these results are doubtful; see the notes after them."], "energies_eV": {"barrier for hopping, in the easiest direction": {"r²SCAN+rVV10": 1.034, "RPBE": 0.85}, "adsorption energy": {"PBEsol": -6.965, "r²SCAN+rVV10": -6.451, "RPBE": -5.811}}, "not_found": ["PBEsol has no barrier for hopping in the easiest direction, as it didn't converge on a saddle at the top of the path."], "agreement_between_methods": ["The barrier for hopping spans 0.184 eV among these 2 methods, or 20% of their mean size.", "The adsorption energy spans 1.154 eV among these 3 methods, or 18% of their mean size.", "They agree on the sign of each energy that more than one of them gives."], "rates_per_second": {"about": "At 25, 100, 250 and 400 °C, for crossing one copy of that saddle from the site that its barrier counts from, by transition-state theory with no tunnelling or recrossing. The prefactors haven't been checked against measurements, and an error of 0.1 eV in a barrier changes a rate 49-fold at 25 °C and 5.6-fold at 400 °C.", "hopping, in the easiest direction": {"prefactor": "6.2e12, 7.8e12, 1.1e13, 1.4e13 (assumed to be kT/h, so these rates may be tenfold off or more)", "r²SCAN+rVV10": "2.1e-5, 8.4e-2, 1.2e3, 2.5e5", "RPBE": "2.7e-2, 2.6e1, 7.1e4, 6.1e6", "fastest_over_slowest": "1.3e3, 3.1e2, 59, 24"}}, "sites_and_saddles_in_PBEsol": {"lowest site": {"place": "a fourfold hollow", "nearest_neighbours_A": "2 Pd at 2.19, 2 Pd at 2.20, 1 Pd at 2.43", "height_over_the_clean_slab's_outermost_atom_A": 0.67, "most_displaced_atom_of_the_slab": "Pd, by 0.25 Å", "adatom's_Bader_charge_e": 0.39, "adatom's_Hirshfeld_moment_muB": 0.0, "change_in_the_work_function_eV": 0.02, "atoms_around_the_adatom_A": "P 0.00 0.00 0.00; Pd 1.51 1.51 -0.52; Pd -1.51 1.51 -0.52; Pd 1.51 -1.51 -0.52; Pd -1.51 -1.51 -0.52; Pd 0.00 0.00 -2.43; Pd 2.74 0.00 -2.55; Pd -2.74 0.00 -2.55; Pd 0.00 -2.74 -2.55; Pd 0.00 2.74 -2.55"}}, "in_the_other_searches": {"r²SCAN+rVV10": {"lowest site": {"place": "a fourfold hollow", "nearest_neighbours_A": "4 Pd at 2.19, 1 Pd at 2.40", "size_of_the_adatom's_moment_muB": 0.02}, "saddle of the easiest hop": {"nearest_neighbours_A": "1 Pd at 2.12, 2 Pd at 2.23, 2 Pd at 2.32, 1 Pd at 2.44", "size_of_the_adatom's_moment_muB": 0.02}}, "RPBE": {"lowest site": {"place": "a fourfold hollow", "nearest_neighbours_A": "4 Pd at 2.23, 1 Pd at 2.39", "size_of_the_adatom's_moment_muB": 0.01}, "saddle of the easiest hop": {"nearest_neighbours_A": "1 Pd at 2.16, 2 Pd at 2.26, 2 Pd at 2.34, 1 Pd at 2.48", "size_of_the_adatom's_moment_muB": 0.01}}}, "clean_surface": {"work_function_eV": {"PBEsol": 5.24, "r²SCAN+rVV10": 5.14, "RPBE": 4.89}, "top_layer's_d_band_centre_from_the_Fermi_level_eV": {"PBEsol": {"Pd": -1.73}}, "largest_Hirshfeld_moment_of_an_atom_muB": {"PBEsol": 0.0, "r²SCAN+rVV10": 0.47, "RPBE": 0.32}}, "free_atom": {"moment_muB": {"PBEsol": 3.0, "r²SCAN+rVV10": 3.0, "RPBE": 3.0}}, "notes_on_the_results": {"doubts": ["For the lowest site, the program warned in RPBE that it couldn't confirm the electronic state as the lowest.", "The clean slab is magnetic in r²SCAN+rVV10 (up to 0.47 μB on an atom) and RPBE (up to 0.32 μB on an atom), but not in PBEsol. That magnetism may be an error of the functional, which its values then carry."]}, "run_times": ["r²SCAN+rVV10 relaxation of a bulk metal in the DFT code (1 atoms): 9 s on 8 vCPUs (AMD EPYC).", "r²SCAN+rVV10 relaxation of a clean slab (80 atoms): 1,175 s on 16 vCPUs (AMD EPYC).", "PBEsol relaxation of a bulk metal in the DFT code (1 atoms): 7 s on 8 vCPUs (AMD EPYC).", "PBEsol relaxation of a clean slab, 2 runs (80 atoms): 53 to 284 s each on 16 vCPUs (AMD EPYC).", "search for sites and paths on the learned potential PET-MAD-S v1.6.0 (81 atoms): 105 s on 8 vCPUs (AMD EPYC).", "PBEsol single points that steer the search in the DFT code, 3 runs (81 atoms): 9 to 19 s each on one H100.", "search for sites and paths on the learned potential PET-MAD-S v1.6.0, corrected to the DFT points so far, 10 runs (81 atoms): 99 to 401 s each on 8 vCPUs (AMD EPYC, Intel Xeon).", "PBEsol points that settle a minimum, and its search for lower states, in the DFT code (81 atoms): 37 s on one H100.", "PBEsol points that settle a saddle, and its search for lower states, in the DFT code, 2 runs (81 atoms): 44 to 65 s each on one H100.", "PBEsol single point of a clean slab, with the search for lower states, in the DFT code (80 atoms): 264 s on 16 vCPUs (AMD EPYC).", "PBEsol states of a free atom in the DFT code (1 atoms): 12 s on 8 vCPUs (AMD EPYC).", "r²SCAN+rVV10 single point of a clean slab, with the search for lower states, in the DFT code (80 atoms): 378 s on 16 vCPUs (AMD EPYC).", "r²SCAN+rVV10 states of a free atom in the DFT code (1 atoms): 36 s on 8 vCPUs (AMD EPYC).", "r²SCAN+rVV10 points that settle a minimum, and its search for lower states, in the DFT code (81 atoms): 43 s on one H100.", "r²SCAN+rVV10 single points that steer the search in the DFT code, 3 runs (81 atoms): 11 to 18 s each on one H100.", "r²SCAN+rVV10 points that settle a saddle, and its search for lower states, in the DFT code, 2 runs (81 atoms): 38 to 50 s each on one H100.", "RPBE relaxation of a bulk metal in the DFT code (1 atoms): 12 s on 8 vCPUs (AMD EPYC).", "RPBE relaxation of a clean slab, 2 runs (80 atoms): 61 to 484 s each on 16 vCPUs (AMD EPYC).", "RPBE single point of a clean slab, with the search for lower states, in the DFT code (80 atoms): 442 s on 16 vCPUs (AMD EPYC).", "RPBE states of a free atom in the DFT code (1 atoms): 13 s on 8 vCPUs (AMD EPYC).", "RPBE points that settle a minimum, and its search for lower states, in the DFT code (81 atoms): 57 s on one H100.", "RPBE single points that steer the search in the DFT code, 3 runs (81 atoms): 11 to 19 s each on one H100.", "RPBE points that settle a saddle, and its search for lower states, in the DFT code, 2 runs (81 atoms): 58 to 72 s each on one H100."]}